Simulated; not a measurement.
{"formula": "RhAu4Zn5", "space_group": "P4/mmm", "property": "orbital make-up of the electronic states", "method": {"name": "r²SCAN, with Löwdin's projections of the states", "program": "our DFT code", "known_error": "In our tests on 61 crystals, our DFT code and VASP agreed within 0.05 eV on a centre and 1 point on a share nine times in ten, but another choice of orbitals often changes a share by 10 to 60% of itself, and typically moves a centre by 0.1 eV, or by 0.3 for an early metal's d and 0.7 for a metal's p."}, "notes": ["Our DFT code projects the states on free atoms' orbitals, made orthogonal by Löwdin's method, and our own script averages over energy, so counts and shares are approximate.", "A shell's centre is the mean energy of the middle 80% of its filled states, over all its element's atoms, and its marks are the means around their 10% and 90% points. Its count includes its share of the bonds, so a formally empty shell has one too.", "In our tests against measurement (in arXiv:1505.05245 and arXiv:2007.11150), r²SCAN put the d states of Zn and Cd 1.6 to 3.2 eV too high.", "Energies are from the Fermi level, and states are counted down to −12 eV, or −17 for Zn 3d. A shell may have gaps between its marks, so its centre is a mean and needn't be a level. Weight in a distant band can pull a mark far out, and the centre too.", "Densities of states are of both spins, and are converged to about 5%, except beside narrow peaks and in dips. Those at the Fermi level are averaged over about 0.1 eV, so beside a steep edge they take in its tail.", "These states are calculated without spin–orbit coupling, which would split Au 5d."], "caution": "Some of these results are doubtful; see the notes after them.", "values": {"filled_shells": {"Rh 4d": {"electrons_per_atom": 8.8, "centre_eV": -2.3, "lower_mark_eV": -5.1, "upper_mark_eV": -1.0}, "Au 5d": {"electrons_per_atom": 9.8, "centre_eV": -5.14, "lower_mark_eV": -7.2, "upper_mark_eV": -3.7}, "Zn 3d": {"electrons_per_atom": 10.0, "centre_eV": -7.72, "lower_mark_eV": -8.3, "upper_mark_eV": -6.6}}, "states_at_the_fermi_level_per_eV_per_atom": 0.25, "mean_states_per_eV_per_atom_in_ranges_from_the_fermi_level": {"−1.5 to 0 eV": 0.4, "−0.3 to 0 eV": 0.26, "0 to 0.3 eV": 0.24, "0 to 1.5 eV": 0.25}, "shares_at_the_fermi_level_percent": {"Rh 4d": 17, "Au 5d": 9, "Zn 3d": 1, "the rest": 73}, "states_at_the_fermi_level_per_eV_per_atom_of_its_element": {"Rh 4d": 0.42, "Au 5d": 0.059, "Zn 3d": 0.007}}, "structure": {"cell": {"a": 3.062, "c": 16.144}, "sites": [["Rh", "1a", 0, 0, 0], ["Au", "2g", 0, 0, 0.1905], ["Au", "2g", 0, 0, 0.3975], ["Zn", "1d", 0.5, 0.5, 0.5], ["Zn", "2h", 0.5, 0.5, 0.0875], ["Zn", "2h", 0.5, 0.5, 0.2939]], "relaxed_in": "r²SCAN", "starting_structure": "a calculated one from the Alexandria database"}, "ground_state": {"method": "r²SCAN", "program": "our DFT code", "energy_above_hull_meV_per_atom": 21, "magnetic_order": "none"}, "notes_on_the_results": {"notes": ["Within 1.5 eV of the Fermi level the density of states, per eV and atom and averaged over about 0.1 eV, is highest (0.83) at the lower end of that range. Within 1.5 eV of the Fermi level it is lowest (0.22) at the upper end of that range.", "The rest of the states lies in shells that aren't named, such as most elements' outer s, or in no orbital, as between the atoms. At the Fermi level it is so large that the named shells are a poor description. Most metals' empty p shells aren't projected on, so their neighbours' counts and shares take in part of that weight."]}, "run_times": {"this_property": ["Our DFT code, r²SCAN single point with density of states (10 atoms, 432 k-points, 1,764-point k-mesh for the density of states): 18 s on 16 vCPUs (AMD EPYC)."]}}